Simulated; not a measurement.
{"material": "amorphous Si₇₄Y₂₆ oxynitride with 58% N", "family": "silicate glasses and oxynitrides", "design": {"base": "Si", "second": "Y", "second_percent": 26, "third": null, "third_percent": 0, "fourth": null, "fourth_percent": 0, "nitrogen": 58}, "nominal_atomic_percent": {"N": 34.32, "O": 24.85, "Si": 30.21, "Y": 10.61}, "method": "One cell of this glass, which learned potentials quenched from the melt and DFT then relaxed. One cell's values scatter about the glass's. Springs kept the hot anions from pairing. So fast a quench leaves more disorder than a real glass has, and the composition may really crystallise or unmix. VASP then calculated the cells in r²SCAN+rVV10 at one k-point, without spin. A cell counts as relaxed if no force is over 0.15 eV/Å. A learned potential proposes how the ions follow a strain or a field, and directions in which it slides are pinned. That can leave one cell's modulus a fifth too high. The moduli are Voigt's averages, an upper bound. Neighbours are counted within 1.32 times the cation's usual distance to its three nearest anions, and their means are over the cations. The mean bond length averages each kind of bond's median. The formation energy is from the elements' crystals and molecules, whose runs had their own cutoff and k-meshes, with no correction. The electrons' responses are plain r²SCAN's. The spectrum is of independent electrons on a finer mesh, with the empty bands raised by HSE06's shift. Tauc's line is fitted where α is 30,000 to 200,000 per cm, and no gap is given where it ends well below the cells' lowest transitions. The index is at 633 nm, from ε∞ in a finite field, with that spectrum's dispersion.", "check_against_measurements": {"summary": "Against measurements on dense films and bulk glasses of oxides and oxynitrides, this method's mean error, and its root-mean-square error in a change, were: density 1% low and 5% (45 cases); Young's modulus 18% low and 21% (29 cases); index 1% high and 3% (34 cases); dielectric constant κ 3% low and 37% (76 cases); Tauc gap 13% low and 23% (31 cases, and 1 with no value). Over amorphous materials of all sorts, they were 1% high and 2% for 50 bond lengths, and 1% high and 13% for 53 coordination numbers. No formation energy or thermal conductivity was compared.", "properties": {"density": {"bar": "met", "least_change_taken_as_resolved": "12%"}, "Young's modulus": {"bar": "missed, with an error in a change of 21% (23% among films), against a bar of 11% and 64% for predicting no change", "least_change_taken_as_resolved": "26%"}, "refractive index": {"bar": "missed, with an error in a change of 4.1% among films, against a bar of 3.5% and 19% for predicting no change", "least_change_taken_as_resolved": "7%"}, "dielectric constant κ": {"bar": "missed, with an error in a change of 37% (45% among films), against a bar of 15% and 90% for predicting no change", "least_change_taken_as_resolved": "45%"}, "Tauc gap": {"bar": "missed, with an error in a change of 23%, against a bar of 9% and 39% for predicting no change", "least_change_taken_as_resolved": "26%"}, "mean bond length": {"bar": "missed, with an error in a change of 2.7% among films, against a bar of 2% and 22% for predicting no change", "least_change_taken_as_resolved": "4%"}, "mean coordination number": {"bar": "missed, with an error in a change of 13% (15% among films), against a bar of 10% and 69% for predicting no change", "least_change_taken_as_resolved": "17%"}}}, "atoms_in_the_cell": {"N": 35, "O": 26, "Si": 31, "Y": 11}, "density_g_per_cm3": 3.542, "youngs_modulus_gpa": 147.117, "mean_coordination": 4.619, "mean_bond_length_angstrom": 1.949, "formation_energy_ev_per_atom": -2.095, "static_dielectric_constant": 10.664, "refractive_index": 1.932, "tauc_gap_ev": 4.839, "bulk_modulus_gpa": 108.604, "shear_modulus_gpa": 57.728, "electronic_dielectric_constant": 3.629, "hse06_gap_between_levels_at_gamma_ev": 4.667, "failures": [], "structure_from_the_learned_potential": {"cubic_cell_side_angstrom": 10.895, "positions_angstrom": {"N": [[5.211, 3.226, 1.374], [10.223, 9.409, 10.115], [6.561, 6.784, 4.802], [3.216, 3.485, 10.467], [6.43, 6.793, 7.694], [1.032, 6.299, 5.986], [7.117, 7.592, 10.342], [3.787, 2.262, 3.759], [3.691, 2.418, 7.706], [8.96, 2.258, 9.509], [8.098, 8.562, 2.115], [7.171, 10.414, 0.672], [6.39, 3.674, 7.345], [5.128, 9.07, 8.998], [9.122, 4.049, 7.146], [4.248, 5.938, 0.888], [9.335, 6.367, 0.566], [3.338, 1.23, 0.615], [7.871, 1.79, 5.562], [7.551, 5.67, 2.413], [1.31, 1.643, 2.101], [8.007, 0.101, 3.625], [10.17, 1.986, 3.789], [3.2, 10.458, 3.072], [5.268, 4.703, 3.739], [2.407, 10.809, 8.049], [9.855, 2.882, 1.257], [7.985, 4.496, 4.861], [5.648, 2.128, 9.763], [0.199, 8.431, 1.596], [10.833, 9.125, 7.381], [9.536, 7.08, 8.728], [4.081, 6.471, 5.841], [9.885, 0.056, 1.617], [7.8, 4.999, 9.447]], "O": [[3.942, 7.132, 3.255], [0.21, 8.908, 4.426], [1.986, 5.745, 10.496], [8.92, 8.348, 5.694], [2.684, 5.94, 8.02], [7.959, 9.294, 8.422], [2.058, 3.998, 1.644], [6.047, 0.921, 7.578], [5.495, 0.221, 4.646], [0.915, 2.321, 10.369], [0.244, 4.504, 4.19], [1.517, 10.427, 0.667], [1.939, 8.508, 9.272], [3.293, 8.315, 0.614], [9.752, 6.851, 3.321], [5.184, 5.183, 9.375], [10.436, 4.25, 9.582], [6.467, 2.383, 3.387], [5.591, 8.263, 1.659], [5.74, 8.75, 6.076], [9.94, 10.875, 5.656], [1.37, 6.801, 3.279], [1.375, 2.308, 6.569], [2.709, 4.902, 4.28], [2.586, 8.426, 6.827], [3.158, 0.512, 5.659]], "Si": [[2.423, 0.341, 1.857], [9.625, 8.813, 8.685], [8.986, 3.827, 8.793], [6.606, 8.253, 8.786], [10.245, 9.293, 5.764], [6.843, 5.375, 3.966], [8.319, 10.369, 1.968], [9.18, 1.024, 4.705], [3.887, 0.63, 4.134], [6.814, 1.172, 4.345], [10.843, 9.832, 0.717], [1.602, 9.298, 7.865], [10.221, 2.822, 10.524], [2.971, 4.874, 0.575], [8.688, 6.91, 2.032], [6.904, 8.721, 0.813], [6.423, 5.128, 8.348], [4.165, 7.45, 1.677], [7.814, 3.455, 6.205], [1.281, 5.7, 4.448], [10.482, 1.584, 2.158], [0.194, 7.9, 3.134], [2.576, 1.329, 7.041], [2.543, 6.771, 6.63], [2.053, 2.537, 0.699], [8.513, 6.509, 9.999], [4.095, 5.821, 4.233], [5.65, 7.113, 6.16], [5.354, 2.352, 8.073], [5.029, 3.133, 3.037], [4.531, 2.425, 0.079]], "Y": [[3.311, 10.148, 10.182], [9.357, 4.164, 3.036], [7.181, 8.819, 4.391], [6.279, 4.936, 0.549], [0.387, 7.199, 10.604], [7.38, 0.641, 9.55], [1.594, 2.721, 4.282], [2.032, 3.862, 8.568], [9.581, 6.154, 6.431], [4.654, 10.25, 7.033], [3.828, 6.977, 9.617]]}}, "structure_relaxed_by_dft": {"cubic_cell_side_angstrom": 10.89, "positions_angstrom": {"N": [[5.224, 3.222, 1.384], [10.215, 9.427, 10.096], [6.571, 6.787, 4.816], [3.221, 3.47, 10.48], [6.401, 6.781, 7.708], [1.036, 6.321, 5.968], [7.106, 7.582, 10.334], [3.785, 2.268, 3.772], [3.699, 2.418, 7.714], [8.963, 2.268, 9.503], [8.093, 8.56, 2.106], [7.159, 10.409, 0.665], [6.387, 3.671, 7.342], [5.123, 9.073, 8.995], [9.119, 4.051, 7.137], [4.251, 5.93, 0.898], [9.329, 6.349, 0.571], [3.354, 1.215, 0.625], [7.867, 1.781, 5.571], [7.546, 5.68, 2.421], [1.318, 1.63, 2.104], [7.999, 0.111, 3.616], [10.165, 1.999, 3.783], [3.196, 10.441, 3.087], [5.267, 4.702, 3.755], [2.396, 10.812, 8.049], [9.879, 2.888, 1.25], [7.99, 4.491, 4.856], [5.665, 2.127, 9.766], [0.183, 8.422, 1.579], [10.833, 9.12, 7.367], [9.53, 7.075, 8.718], [4.075, 6.464, 5.838], [9.881, 0.057, 1.616], [7.798, 4.992, 9.434]], "O": [[3.932, 7.127, 3.257], [0.223, 8.904, 4.416], [1.989, 5.728, 10.491], [8.901, 8.374, 5.673], [2.666, 5.946, 8.021], [7.954, 9.283, 8.411], [2.064, 3.989, 1.659], [6.052, 0.911, 7.58], [5.482, 0.218, 4.662], [0.925, 2.305, 10.363], [0.223, 4.513, 4.203], [1.519, 10.414, 0.67], [1.937, 8.503, 9.268], [3.292, 8.305, 0.608], [9.755, 6.848, 3.328], [5.171, 5.158, 9.387], [10.453, 4.251, 9.57], [6.46, 2.382, 3.401], [5.592, 8.246, 1.663], [5.734, 8.743, 6.091], [9.962, 10.881, 5.638], [1.369, 6.78, 3.251], [1.375, 2.354, 6.595], [2.701, 4.888, 4.281], [2.604, 8.433, 6.832], [3.124, 0.534, 5.657]], "Si": [[2.43, 0.328, 1.862], [9.626, 8.804, 8.671], [8.993, 3.833, 8.784], [6.6, 8.25, 8.778], [10.247, 9.296, 5.754], [6.843, 5.381, 3.972], [8.312, 10.368, 1.96], [9.179, 1.034, 4.702], [3.873, 0.633, 4.14], [6.808, 1.17, 4.354], [10.838, 9.831, 0.704], [1.6, 9.302, 7.861], [10.234, 2.816, 10.51], [2.976, 4.864, 0.585], [8.69, 6.916, 2.033], [6.894, 8.717, 0.804], [6.409, 5.115, 8.352], [4.162, 7.444, 1.68], [7.808, 3.452, 6.207], [1.278, 5.7, 4.44], [10.486, 1.583, 2.157], [0.206, 7.898, 3.12], [2.567, 1.346, 7.056], [2.54, 6.777, 6.625], [2.067, 2.524, 0.707], [8.512, 6.5, 9.993], [4.088, 5.814, 4.237], [5.646, 7.1, 6.167], [5.358, 2.35, 8.076], [5.028, 3.135, 3.048], [4.542, 2.415, 0.087]], "Y": [[3.312, 10.149, 10.177], [9.358, 4.182, 3.006], [7.137, 8.837, 4.388], [6.294, 4.928, 0.559], [0.395, 7.184, 10.583], [7.392, 0.637, 9.531], [1.588, 2.727, 4.291], [2.014, 3.866, 8.575], [9.547, 6.138, 6.344], [4.64, 10.252, 7.021], [3.834, 6.975, 9.608]]}}, "run_times": ["melt and quench on the learned potential PET-MAD-S 1.6 (with VASP's single points, to correct its pressure), 6 runs (98 to 103 atoms): 4,025 to 10,056 s each on 4 vCPUs (AMD EPYC, Intel Xeon).", "r²SCAN+rVV10 relaxation in VASP, 6 runs (98 to 103 atoms): 238 to 1,498 s each on 16 vCPUs (AMD EPYC).", "r²SCAN response to a field in VASP, 4 runs (98 to 103 atoms): 1,058 to 1,842 s each on 16 vCPUs (AMD EPYC, Intel Xeon).", "r²SCAN+rVV10 force constants in VASP, 4 runs (98 to 103 atoms): 341 to 885 s each on 16 vCPUs (AMD EPYC, Intel Xeon).", "r²SCAN+rVV10 elastic constants in VASP, 6 runs (98 to 103 atoms): 516 to 1,134 s each on 16 vCPUs (AMD EPYC).", "HSE06 levels in VASP, 4 runs (98 to 103 atoms): 123 to 232 s each on 16 vCPUs (AMD EPYC, Intel Xeon).", "r²SCAN optical spectrum in VASP, 4 runs (98 to 103 atoms): 497 to 756 s each on 16 vCPUs (AMD EPYC)."]}